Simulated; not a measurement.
{"material": "amorphous SiO₂/largely crystalline HfO₂ with an oxide layer of 50% Li and 50% P", "family": "dipole layers between amorphous silica and largely crystalline hafnia", "design": {"dopant": "Li", "codopant": "P", "share": 50}, "added_cations_1e14_per_cm2": {"Li": 3.63, "P": 3.63}, "method": "Learned potentials made this structure. NEP89 quenched the two films, and PET-MAD relaxed them, and then, with every mass set to 25 u, melted the middle of the stack at 5000 K, held it at 3200 K for 4.5 ps, cooled it to 1400 K in 9 ps and then to 100 K, and relaxed it. r²SCAN at 500 eV (PAW, Γ point, dipole correction) then relaxed it for up to 12 steps, towards 0.12 eV/Å. Atoms tagged 0 stayed where the potentials put them, and those tagged 2 moved as one body. The undoped stacks' and crystalline oxides' values were calculated beforehand in the DFT code, with the same PAW files. A threshold shift is the vacuum step of a blank, which is the same stack with a layer of HfO₂, less this stack's. In trials with P alone, no chain of bonds joined the silica to the hafnia in 3 of 16 cells. The shift of such a cell is that of two separate faces with the oxide between them, and not of a bonded gate stack.", "check_against_measurements": "This method missed its check: for six elements, differences between mean shifts were 0.32 V off, where 0.25 was allowed and predicting no change gives 0.44. That supports a large change's direction, and not its size. The other quantities are unchecked. No measured shift was compared for Li. No measured shift was compared for P.", "limits": "There is no silicon channel, gate metal or fixed charge, and the layer was put at the interface by hand. The potentials have no explicit long-range electrostatics. PET-MAD's energies favour large dipoles more than r²SCAN's do, so it probably exaggerates differences between layers. The slab's free faces can set its gap. The melt's height is fixed by an assumed volume for each oxide, which the added thickness mostly repeats.", "note": "This is one small glass. Its step scatters from glass to glass by 0.6 to 1.2 V, depending on the layer, so only the mean of many is a prediction. A state's shares are as the DFT code divides it among the atoms, and another division would give other shares.", "zero_of_the_shifts": "The blank only adds HfO₂ to HfO₂, which should shift nothing, yet its vacuum step lies 0.26 ± 0.05 V from that of the stack with no layer, for an unknown cause. So the zero of these shifts is unsure by about that much, and those from the blank were mostly more negative than the measured ones.", "threshold_shift_of_all_cells_V": {"mean": -0.717, "standard_error": 0.1, "cells": 127, "mean_from_the_stack_with_no_layer": -0.445}, "left_out_of_the_mean_because": "the gap was under 0.2 eV", "r2SCAN": {"vacuum_step_hafnia_less_silica_eV": -5.04, "slab_gap_eV": 0.066, "highest_filled_state_shares": {"O": 0.94, "Si": 0.05, "Hf": 0.0, "P": 0.0, "Li": 0.01}, "lowest_empty_state_shares": {"O": 0.39, "Si": 0.0, "Hf": 0.6, "P": 0.0, "Li": 0.01}, "threshold_shift_V": 3.764, "largest_force_left_eV_per_angstrom": 0.082, "dopants": {"Li": {"effective_coordination_number": 3.27, "oxygen_bond_angstrom": 1.986, "share_of_its_oxygens_on_Si": 0.31, "share_of_its_oxygens_on_Hf": 0.77}, "P": {"effective_coordination_number": 3.95, "oxygen_bond_angstrom": 1.537, "share_of_its_oxygens_on_Si": 0.19, "share_of_its_oxygens_on_Hf": 0.75}}, "Si_O_Si_bridges": 43, "oxygens_on_one_Si": 10, "O_O_bonds": 0}, "structure_from_the_learned_potentials": {"cell_angstrom": [10.5, 10.5, 29.0], "elements": "O O O O O O Si O Si Si Si O O O O O Si Si Si O O O O O O Si Si Si O O O Si O O O O Si O O O O Si O O O O Si Si O O Si Si O O Si O O O O O Si Si Si Si O O O Si O O O Si O O Hf O O Hf Hf Hf O O O Hf O O O O Hf O O O Hf O O Hf O O O O Hf O Hf O O Hf O O O O O O Hf Hf Hf O Hf Hf O O O Hf Hf O Hf O O O Hf O Hf O O O O O O O O Hf Hf O O Hf O O P O P O O O O Li O O O Li P Li Li O P O", "tags": "01000110010010111010110110011101111010000110111101110000110000011010101022221112112112212212212122211122122221112211111112221112121121212122221111111111111111111111", "positions_angstrom": [[2.609, 7.785, 8.243], [9.408, 2.985, 9.844], [5.663, 5.964, 8.46], [4.306, 8.141, 6.294], [8.296, 1.01, 6.131], [7.304, 7.182, 12.054], [9.536, 2.949, 14.076], [8.242, 5.737, 7.455], [5.286, 4.387, 8.394], [0.694, 6.01, 11.085], [10.488, 8.053, 6.409], [6.395, 3.799, 7.384], [5.405, 5.259, 11.942], [2.153, 3.563, 5.675], [7.606, 3.776, 11.415], [2.052, 0.602, 7.616], [6.097, 6.437, 12.728], [8.825, 5.439, 5.968], [1.293, 8.189, 9.071], [3.838, 4.085, 7.732], [9.851, 2.725, 12.502], [5.108, 7.632, 13.144], [0.274, 1.742, 5.964], [7.966, 2.484, 14.322], [5.699, 2.856, 12.764], [6.728, 1.001, 6.461], [0.624, 3.317, 6.209], [5.46, 0.412, 9.18], [7.817, 7.07, 9.615], [1.091, 9.697, 9.631], [6.477, 1.127, 8.089], [8.767, 2.634, 11.273], [3.259, 6.804, 16.671], [8.128, 1.166, 11.469], [5.338, 2.154, 17.351], [6.797, 8.0, 7.479], [0.417, 3.351, 9.348], [1.538, 8.068, 5.891], [9.853, 0.628, 8.159], [2.889, 5.972, 6.219], [6.051, 10.086, 6.038], [5.859, 8.889, 13.869], [1.221, 1.96, 9.631], [4.785, 4.361, 5.315], [0.095, 2.267, 15.157], [5.417, 3.771, 9.918], [5.993, 3.827, 11.434], [0.944, 0.56, 8.732], [9.567, 6.902, 5.671], [0.88, 4.632, 10.233], [7.463, 10.199, 11.463], [8.452, 7.497, 10.994], [9.976, 4.324, 5.639], [4.895, 9.647, 8.359], [7.15, 6.618, 8.272], [6.222, 2.207, 5.478], [6.363, 10.163, 10.33], [1.404, 7.23, 10.347], [7.487, 4.775, 5.206], [0.604, 3.731, 7.763], [3.409, 4.463, 6.198], [5.507, 8.925, 7.041], [6.265, 3.812, 5.764], [6.354, 2.533, 14.217], [4.36, 1.368, 9.736], [0.049, 7.833, 8.06], [1.221, 5.908, 12.587], [2.859, 7.511, 6.659], [9.649, 6.484, 11.254], [9.984, 9.557, 6.06], [8.647, 9.097, 11.179], [9.77, 0.587, 6.552], [8.822, 3.593, 21.78], [1.83, 8.844, 21.787], [7.073, 10.257, 22.266], [3.573, 1.198, 23.795], [0.279, 5.552, 16.465], [0.55, 5.946, 14.424], [1.71, 3.226, 16.021], [5.324, 2.344, 23.368], [5.84, 4.599, 17.799], [2.846, 1.514, 15.981], [3.578, 8.889, 23.746], [2.063, 3.315, 19.731], [3.777, 4.078, 16.826], [1.826, 6.122, 21.978], [7.076, 6.448, 23.79], [1.977, 4.522, 14.703], [7.074, 5.007, 22.264], [1.825, 3.594, 21.783], [0.129, 4.582, 20.105], [5.328, 3.591, 21.782], [3.574, 10.256, 22.269], [8.886, 4.597, 18.079], [8.824, 8.842, 21.784], [7.336, 6.125, 18.413], [0.076, 6.448, 23.792], [5.323, 0.87, 21.98], [7.075, 1.199, 23.79], [9.121, 10.255, 18.464], [0.102, 5.81, 18.353], [4.702, 9.442, 14.815], [8.824, 2.345, 23.366], [3.576, 3.639, 23.74], [3.346, 4.802, 19.869], [1.827, 7.593, 23.37], [1.825, 0.871, 21.979], [0.074, 1.199, 23.793], [3.577, 6.446, 23.791], [3.58, 7.348, 19.567], [3.498, 9.857, 20.114], [3.522, 1.994, 19.497], [0.075, 10.258, 22.268], [3.575, 5.007, 22.264], [9.038, 8.523, 19.695], [10.203, 1.918, 19.483], [5.51, 1.329, 19.412], [4.066, 5.814, 18.21], [7.338, 4.991, 20.11], [1.418, 3.884, 17.96], [9.148, 7.061, 14.508], [5.326, 7.594, 23.366], [1.825, 2.344, 23.368], [0.074, 8.89, 23.744], [5.333, 8.69, 19.565], [5.075, 10.248, 18.081], [7.178, 2.291, 19.362], [8.825, 0.868, 21.978], [1.963, 8.424, 19.797], [5.323, 8.842, 21.781], [4.472, 0.358, 16.125], [6.623, 10.247, 20.142], [5.326, 6.119, 21.976], [1.349, 7.722, 17.854], [7.072, 8.89, 23.74], [5.565, 7.13, 18.136], [7.075, 3.641, 23.742], [6.975, 8.213, 14.94], [0.072, 3.641, 23.739], [0.075, 5.009, 22.265], [8.826, 7.594, 23.369], [8.826, 6.121, 21.978], [0.224, 7.393, 20.05], [8.676, 3.471, 19.724], [7.206, 7.737, 19.813], [1.036, 0.51, 17.94], [5.231, 3.575, 16.79], [0.316, 10.037, 20.103], [7.728, 6.85, 14.953], [9.58, 4.518, 14.392], [2.789, 9.35, 16.701], [9.067, 7.182, 18.208], [7.619, 6.181, 16.319], [9.011, 4.789, 16.168], [6.694, 9.871, 12.898], [6.857, 5.868, 14.086], [5.882, 3.702, 15.41], [3.111, 1.852, 8.542], [10.381, 0.511, 18.905], [1.365, 0.246, 16.043], [2.881, 0.467, 18.595], [1.416, 7.776, 15.266], [2.221, 7.933, 16.53], [5.708, 1.25, 14.881]]}, "structure_after_r2SCAN": {"cell_angstrom": [10.5, 10.5, 29.0], "elements": "O O O O O O Si O Si Si Si O O O O O Si Si Si O O O O O O Si Si Si O O O Si O O O O Si O O O O Si O O O O Si Si O O Si Si O O Si O O O O O Si Si Si Si O O O Si O O O Si O O Hf O O Hf Hf Hf O O O Hf O O O O Hf O O O Hf O O Hf O O O O Hf O Hf O O Hf O O O O O O Hf Hf Hf O Hf Hf O O O Hf Hf O Hf O O O Hf O Hf O O O O O O O O Hf Hf O O Hf O O P O P O O O O Li O O O Li P Li Li O P O", "tags": "01000110010010111010110110011101111010000110111101110000110000011010101022221112112112212212212122211122122221112211111112221112121121212122221111111111111111111111", "positions_angstrom": [[2.609, 7.785, 8.243], [9.251, 3.055, 9.796], [5.663, 5.964, 8.46], [4.306, 8.141, 6.294], [8.296, 1.01, 6.131], [7.007, 7.026, 11.796], [9.321, 3.077, 14.004], [8.242, 5.737, 7.455], [5.286, 4.387, 8.394], [0.591, 6.02, 11.102], [10.488, 8.053, 6.409], [6.395, 3.799, 7.384], [5.124, 5.136, 11.984], [2.153, 3.563, 5.675], [7.402, 3.688, 11.448], [2.13, 0.755, 7.783], [5.775, 6.446, 12.568], [8.825, 5.439, 5.968], [1.277, 8.211, 9.053], [3.838, 4.085, 7.732], [9.682, 2.795, 12.466], [4.822, 7.707, 12.89], [0.274, 1.742, 5.964], [7.785, 2.583, 14.339], [5.486, 2.778, 12.786], [6.728, 1.001, 6.461], [0.624, 3.317, 6.209], [5.587, 0.323, 9.21], [8.01, 7.071, 9.54], [1.072, 9.709, 9.633], [6.477, 1.127, 8.089], [8.621, 2.628, 11.208], [2.783, 6.934, 16.605], [8.094, 1.117, 11.46], [5.005, 2.325, 17.32], [6.797, 8.0, 7.479], [0.306, 3.363, 9.333], [1.538, 8.068, 5.891], [9.853, 0.628, 8.159], [2.889, 5.972, 6.219], [6.051, 10.086, 6.038], [5.472, 9.012, 13.615], [1.047, 1.977, 9.765], [4.785, 4.361, 5.315], [-0.109, 2.421, 15.104], [5.303, 3.759, 9.899], [5.783, 3.733, 11.432], [0.932, 0.607, 8.768], [9.567, 6.902, 5.671], [0.724, 4.648, 10.257], [7.456, 10.134, 11.425], [8.358, 7.417, 11.038], [9.976, 4.324, 5.639], [4.895, 9.647, 8.359], [7.15, 6.618, 8.272], [6.222, 2.207, 5.478], [6.65, 9.923, 10.095], [1.242, 7.251, 10.346], [7.487, 4.775, 5.206], [0.604, 3.731, 7.763], [3.409, 4.463, 6.198], [5.507, 8.925, 7.041], [6.265, 3.812, 5.764], [6.179, 2.539, 14.216], [4.634, 1.215, 10.07], [0.049, 7.833, 8.06], [1.212, 5.95, 12.586], [2.859, 7.511, 6.659], [9.541, 6.434, 11.533], [9.984, 9.557, 6.06], [8.612, 8.97, 11.464], [9.77, 0.587, 6.552], [8.402, 3.803, 21.641], [1.409, 9.054, 21.648], [6.652, 10.468, 22.127], [3.152, 1.408, 23.656], [-0.212, 5.942, 16.316], [0.164, 6.176, 14.219], [1.492, 3.409, 15.947], [4.904, 2.555, 23.229], [5.488, 4.781, 17.698], [2.614, 1.648, 15.866], [3.157, 9.099, 23.607], [1.62, 3.535, 19.596], [3.48, 4.228, 16.681], [1.405, 6.332, 21.839], [6.655, 6.659, 23.651], [1.597, 4.812, 14.779], [6.654, 5.218, 22.125], [1.404, 3.804, 21.644], [-0.282, 4.814, 19.986], [4.907, 3.801, 21.642], [3.153, 10.467, 22.13], [8.482, 4.823, 17.945], [8.404, 9.052, 21.645], [6.929, 6.35, 18.285], [-0.345, 6.658, 23.653], [4.902, 1.08, 21.841], [6.654, 1.409, 23.651], [8.698, 10.544, 18.32], [-0.312, 6.084, 18.173], [4.263, 9.642, 14.464], [8.403, 2.556, 23.226], [3.155, 3.85, 23.601], [2.954, 4.988, 19.804], [1.406, 7.803, 23.231], [1.404, 1.082, 21.84], [-0.347, 1.41, 23.654], [3.156, 6.657, 23.652], [3.11, 7.55, 19.422], [3.098, 10.087, 19.978], [3.071, 2.208, 19.334], [-0.346, 10.469, 22.129], [3.154, 5.218, 22.125], [8.586, 8.798, 19.535], [9.848, 2.189, 19.284], [5.089, 1.511, 19.29], [3.637, 5.955, 18.098], [6.942, 5.214, 19.997], [1.117, 4.255, 17.82], [8.725, 7.27, 14.384], [4.905, 7.804, 23.227], [1.404, 2.555, 23.229], [-0.347, 9.1, 23.604], [4.899, 8.874, 19.423], [4.719, 10.388, 17.952], [6.745, 2.506, 19.402], [8.404, 1.079, 21.839], [1.537, 8.692, 19.621], [4.902, 9.052, 21.642], [4.168, 0.404, 15.936], [6.228, 10.433, 20.021], [4.905, 6.33, 21.836], [0.897, 7.998, 17.707], [6.651, 9.101, 23.601], [5.113, 7.287, 18.046], [6.654, 3.852, 23.603], [6.507, 8.392, 14.822], [-0.349, 3.851, 23.6], [-0.346, 5.219, 22.126], [8.405, 7.804, 23.23], [8.405, 6.331, 21.839], [-0.206, 7.699, 19.927], [8.267, 3.702, 19.579], [6.776, 7.958, 19.682], [0.621, 0.721, 17.732], [4.935, 3.718, 16.705], [-0.091, 10.322, 19.949], [7.308, 7.059, 14.839], [9.308, 4.66, 14.277], [2.49, 9.488, 16.614], [8.635, 7.443, 18.106], [7.224, 6.43, 16.229], [8.625, 5.03, 16.003], [6.432, 9.945, 12.731], [6.487, 6.027, 14.014], [5.625, 3.76, 15.348], [3.248, 1.7, 8.93], [9.988, 0.763, 18.722], [0.9, 0.602, 15.664], [2.485, 0.719, 18.237], [1.064, 8.007, 15.112], [1.818, 8.126, 16.402], [5.644, 1.254, 14.985]]}, "run_times": ["melt and quench of 2 cells with the learned potential PET-MAD, 64 runs (164 atoms): 2,331 to 5,961 s each on 4 vCPUs (AMD EPYC, Intel Xeon).", "r²SCAN relaxation, 128 runs (164 atoms): 110 to 1,378 s each on 16 vCPUs (AMD EPYC, Intel Xeon).", "HSE06 single point, 4 runs (164 atoms): 411 to 694 s each on 16 vCPUs (AMD EPYC, Intel Xeon)."]}